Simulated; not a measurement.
{"formula": "Tl2CrV2Se6", "space_group": "C2/m", "property": "band gap", "method": {"name": "HSE06, without phonons or spin–orbit coupling", "program": "dft", "known_error": "In our tests HSE06 left no gap in two magnets that are measured to have one of about 1 eV or more."}, "notes": ["The calculation keeps the crystal's symmetry, so it could miss a gap that needs orbitals or charges to order, or atoms to pair.", "The remaining notes are on the crystal's structure and ground state.", "Without a U, r²SCAN can turn an insulating sulfide or selenide with moments into a metal, as r²SCAN did GaV₄S₈ in our tests, though most such metals had no gap in HSE06 either.", "r²SCAN can give a metal moments that are too large, or that the real one lacks, and can choose the wrong order."], "caution": "Some of these results are doubtful; see the notes after them.", "values": {"band_gap_eV": 0.0}, "structure": {"cell": {"a": 6.258, "b": 11.172, "c": 8.044, "beta": 107.34}, "sites": [["Tl", "4g", 0, 0.1586, 0], ["Cr", "2c", 0, 0, 0.5], ["V", "4h", 0, 0.3183, 0.5], ["Se", "4i", 0.2718, 0, 0.3252], ["Se", "8j", 0.2394, 0.162, 0.6901]], "relaxed_in": "r²SCAN", "starting_structure": "a calculated one from the Alexandria database"}, "ground_state": {"method": "r²SCAN", "program": "dft", "energy_above_hull_meV_per_atom": 37, "band_gap_eV": 0.0, "band_gap_with_spin_orbit_eV": 0.0, "magnetic_order": "ferromagnetic", "kind_of_order_is_decided_in_this_method": false}, "notes_on_the_results": {"notes": ["Neither spin has a gap at the Fermi level in HSE06.", "HSE06's state is the lower of two that were found with the d or f orbitals filled differently, by 2 meV per atom.", "The remaining notes are on the crystal's structure and ground state.", "The magnetic order is undecided, since the lowest states are too close to rank with confidence."]}, "run_times": {"this_property": ["HSE06 single point with band energies (11 atoms, 80 k-points, bands at 9 k-points, spin-polarised): 4.3 min on 16 vCPUs (Intel Xeon).", "HSE06 single point with band energies (11 atoms, 80 k-points, bands at 9 k-points, spin-polarised): 3.4 min on 32 vCPUs (Intel Xeon).", "PBEsol+U single point, 6 runs (11 atoms, 12 k-points, spin-polarised): 17 to 32 s each on 4 vCPUs (Intel Xeon), summing to 2.5 min.", "PBEsol+U search for the lowest filling of the orbitals (11 atoms, 12 k-points, spin-polarised, light settings): 6.0 min on 4 vCPUs (Intel Xeon).", "Together these used 3.5 vCPU-hours."]}}